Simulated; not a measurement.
{"formula": "NaSnVCl6", "space_group": "P-31c", "property": "Mössbauer parameters", "of": {"nucleus": "119Sn"}, "method": {"name": "r²SCAN+rVV10", "program": "dft", "known_error": "In our tests its isomer shifts missed 27 measured ones by 0.12 mm/s on average, and its splittings were typically a quarter off, and too large for tin(II)."}, "notes": ["The parameters are for atoms at rest. Velocities are for the γ ray of 23.87 keV. They are calculated without the U, on the structure and in the magnetic order that r²SCAN+U+rVV10 gave. The splitting has the sign of eQVzz, for the excited level's tabulated quadrupole moment Q of −132 mb (Stone, IAEA, INDC(NDS)-0833, 2021).", "The hyperfine field rests on the calculated magnetic order, leaves out its orbital and dipolar parts, and isn't given as a value. At Sb in Pd₂MnSb it was 15% too large (Phys. Rev. C 13, OSTI 7362589).", "The isomer shift is against CaSnO₃ or SnO₂, from the density at the nucleus by a straight line that is fitted to the measured shifts of 27 sites. How well it ranks similar crystals hasn't been tested.", "Spin–orbit coupling is left out, which can move the gradients at and beside Sn. In our tests it moved some heavy elements' by next to nothing, and Bi's in Bi₂Se₃ by over half.", "The gradients are those of the magnetic state, whose order, uneven filling of the orbitals or slight distortion can give a site a gradient or an asymmetry that the structure's symmetry forbids.", "The remaining notes are on the crystal's structure and ground state.", "In our tests on five chlorides and bromides, the gap in r²SCAN with a U was up to 1.5 eV too narrow.", "r²SCAN+U+rVV10 can choose the wrong magnetic order, or give one to a crystal that really has none."], "caution": "The crystal's structure or ground state is in some doubt; see the notes after the results.", "values": {"sites": {"Sn": {"isomer_shift_mm_per_s": 4.34, "quadrupole_splitting_mm_per_s": -0.01, "Vzz_1e21_V_per_m2": 0.069, "asymmetry": 0, "Vzz_axis": "along c", "contact_hyperfine_field_T": null}}}, "structure": {"cell": {"a": 6.662, "c": 11.666}, "sites": [["Na", "2c", "1/3", "2/3", 0.25], ["Sn", "2b", 0, 0, 0], ["V", "2d", "2/3", "1/3", 0.25], ["Cl", "12i", 0.0363, 0.3748, 0.6317]], "relaxed_in": "r²SCAN+U+rVV10 (U = 1 eV on V)", "starting_structure": "a calculated one from the Alexandria database"}, "ground_state": {"method": "r²SCAN+U+rVV10", "program": "dft", "energy_above_hull_meV_per_atom": 55, "magnetic_order": "antiferromagnetic", "kind_of_order_is_decided_in_this_method": false}, "notes_on_the_results": {"notes": ["At Sn the calculation gives a contact hyperfine field of zero.", "By Löwdin's projections, Sn's valence shell holds 1.94 s and 1.25 p electrons, of which the p orbital along the axis of Vzz holds 0.42 electrons, and the two across it 0.42 each on average. These counts move charge from anions to cations, so they compare only between sites with like neighbours, and to about 0.03 electron. In our tests an imbalance of under 0.2 electron followed the gradient poorly. In a few test crystals an s electron was worth about +3.6 mm/s of shift, and a p electron −0.4.", "The remaining notes are on the crystal's structure and ground state.", "The magnetic order is undecided, since the lowest states are too close to rank with confidence.", "The gap depends on the order: in r²SCAN+U+rVV10 and on the same k-points, another state, with a net moment of 2.0 μB per formula unit, has a gap that is 0.14 eV narrower.", "The electrons with a U may settle in several states, and this is the lowest that a search found in this cell."]}, "run_times": {"this_property": ["r²SCAN+rVV10 single point (18 atoms, 32 k-points, spin-polarised): 98 s on 4 vCPUs (Intel Xeon).", "r²SCAN+rVV10 single point, 2 runs (18 atoms, 144 k-points, spin-polarised): 24 to 27 s each on 16 vCPUs (AMD EPYC).", "r²SCAN+rVV10 single point with electric field gradients (18 atoms, 144 k-points, spin-polarised): 79 s on 16 vCPUs (Intel Xeon).", "Together these used 41 vCPU-minutes."]}}